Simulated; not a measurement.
{"formula": "Sr2Ag4ZnSn3", "space_group": "P-4m2", "property": "orbital make-up of the electronic states", "method": {"name": "r²SCAN, with Löwdin's projections of the states", "program": "our DFT code", "known_error": "In our tests on 61 crystals, our DFT code and VASP agreed within 0.05 eV on a centre and 1 point on a share nine times in ten, but another choice of orbitals often changes a share by 10 to 60% of itself, and typically moves a centre by 0.1 eV, or by 0.3 for an early metal's d and 0.7 for a metal's p."}, "notes": ["Our DFT code projects the states on free atoms' orbitals, made orthogonal by Löwdin's method, and our own script averages over energy, so counts and shares are approximate.", "A shell's centre is the mean energy of the middle 80% of its filled states, over all its element's atoms, and its marks are the means around their 10% and 90% points. Its count includes its share of the bonds, so a formally empty shell has one too.", "In our tests against measurement (in arXiv:1505.05245 and arXiv:2007.11150), r²SCAN put the d states of Zn and Cd 1.6 to 3.2 eV too high.", "Energies are from the Fermi level, and states are counted down to −12 eV, or −17 for Zn 3d, Sn 5s and Sn 5p. A shell may have gaps between its marks, so its centre is a mean and needn't be a level. Weight in a distant band can pull a mark far out, and the centre too.", "Densities of states are of both spins, and are converged to about 5%, except beside narrow peaks and in dips. Those at the Fermi level are averaged over about 0.1 eV, so beside a steep edge they take in its tail.", "The rest of the states lies in shells that aren't named, such as most elements' outer s, or in no orbital, as between the atoms. Most metals' empty p shells aren't projected on, so their neighbours' counts and shares take in part of that weight.", "The empty d shell of Sr is projected on for the shares, and not for the counts.", "The d shell of Sr is wide enough to take in part of the neighbours' states, so its weight at the Fermi level can be too high.", "These states are calculated without spin–orbit coupling, which would split Sn 5p."], "values": {"filled_shells": {"Ag 4d": {"electrons_per_atom": 9.8, "centre_eV": -5.14, "lower_mark_eV": -5.8, "upper_mark_eV": -4.3}, "Zn 3d": {"electrons_per_atom": 10.0, "centre_eV": -7.46, "lower_mark_eV": -7.5, "upper_mark_eV": -7.1}, "Sn 5s": {"electrons_per_atom": 1.7, "centre_eV": -7.43, "lower_mark_eV": -8.8, "upper_mark_eV": -2.6}, "Sn 5p": {"electrons_per_atom": 3.6, "centre_eV": -2.3, "lower_mark_eV": -5.5, "upper_mark_eV": -0.4}}, "states_at_the_fermi_level_per_eV_per_atom": 0.44, "mean_states_per_eV_per_atom_in_ranges_from_the_fermi_level": {"−1.5 to 0 eV": 0.46, "−0.3 to 0 eV": 0.43, "0 to 0.3 eV": 0.43, "0 to 1.5 eV": 0.34}, "shares_at_the_fermi_level_percent": {"Sn 5p": 42, "Sr 4d": 27, "Ag 4d": 6, "Sn 5s": 3, "the rest": 22}, "states_at_the_fermi_level_per_eV_per_atom_of_its_element": {"Sr 4d": 0.61, "Ag 4d": 0.072, "Zn 3d": 0.005, "Sn 5s": 0.039, "Sn 5p": 0.62}}, "structure": {"cell": {"a": 4.631, "c": 11.433}, "sites": [["Sr", "2g", 0, 0.5, 0.2479], ["Ag", "1a", 0, 0, 0], ["Ag", "1b", 0.5, 0.5, 0], ["Ag", "2g", 0, 0.5, 0.6266], ["Zn", "1c", 0.5, 0.5, 0.5], ["Sn", "1d", 0, 0, 0.5], ["Sn", "2g", 0, 0.5, 0.8639]], "relaxed_in": "r²SCAN", "starting_structure": "a calculated one from the Alexandria database"}, "ground_state": {"method": "r²SCAN", "program": "our DFT code", "energy_above_hull_meV_per_atom": 49, "magnetic_order": "none"}, "notes_on_the_results": {"notes": ["Within 1.5 eV of the Fermi level the density of states, per eV and atom and averaged over about 0.1 eV, is highest (0.52) at −0.75 eV. It stays above half of that from −2.63 to +1.43 eV, which reaches beyond those 1.5 eV. Within 1.5 eV of the Fermi level it is lowest (0.24) at the upper end of that range."]}, "run_times": {"this_property": ["Our DFT code, r²SCAN single point with density of states, 2 runs (10 atoms, 192 k-points, 1,176-point k-mesh for the density of states): 33 to 34 s each on 16 vCPUs (AMD EPYC).", "Of these, the runs added for the analysis of the shells (methods run: r²SCAN) used 8.8 vCPU-minutes.", "Of these, the runs added for the analysis of the Fermi level (methods run: r²SCAN) used 9.1 vCPU-minutes.", "A calculation may also rest on runs that weren't added for it."]}}